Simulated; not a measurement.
{"formula": "NiCu2Au", "space_group": "I4/mmm", "property": "relaxed structure and formation energy", "method": {"name": "r²SCAN", "program": "our DFT code", "known_error": "On alloys and other crystals with few anions or none in our tests, it missed measured formation enthalpies by 0.05 eV per atom and volumes by 1.5% on average. Its competing phases and elements may have used any of our builds. Put on one zero, their energies agreed within 0.13 meV per atom in nine of ten, but about one magnetic run in fifty ended in another state."}, "notes": ["A learned potential took the relaxation's first steps, and DFT finished it. No distortion of lower symmetry was looked for, except any that an order of spins or orbitals brings, so the crystal may be unstable against one.", "The values with spin–orbit coupling rest on a further run, with no atom moved. All the others leave it out. In our tests on six compounds, our DFT code and VASP differed by 0.01 eV per atom on average in the coupling's effect on the formation energy.", "The hull is built from a list of measured and predicted phases of these elements, in the same method. Most of those were relaxed by a learned potential and then loosely by DFT, which in a few left the potential's cell as it was.", "In our tests the cohesive energies of 22 transition metals missed by 0.4 eV per atom on average, and a compound carries its elements' errors in proportion.", "The states at the Fermi level are averaged over about 0.1 eV.", "The formation energy is relative to ferromagnetic fcc Ni, fcc Cu and fcc Au."], "values": {"formation_energy_eV_per_atom": 0.02, "energy_above_hull_meV_per_atom": 55, "cohesive_energy_eV_per_atom": 3.95, "band_gap_eV": 0.0, "states_at_fermi_level_per_eV_per_atom": 0.48, "unenhanced_sommerfeld_coefficient_mJ_per_K2_per_mol_of_atoms": 1.14, "density_g_per_cm3": 12.51, "volume_Å3_per_atom": 12.7, "magnetic_order": "none", "formation_energy_with_spin_orbit_eV_per_atom": 0.004, "band_gap_with_spin_orbit_eV": 0.0, "states_at_fermi_level_with_spin_orbit_per_eV_per_atom": 0.49, "dimensions_of_bonding": 3, "is_polar": false, "nearest_neighbours_Å": {"Cu–Au": 2.61, "Ni–Cu": 2.61}, "neighbours": {"Ni": "8 Cu at 2.61 Å and 4 Au at 2.64 Å [cuboctahedron]", "Cu": "4 Ni at 2.61 Å, 4 Au at 2.61 Å and 4 Cu at 2.64 Å [cuboctahedron]", "Au": "8 Cu at 2.61 Å and 4 Ni at 2.64 Å [cuboctahedron]"}, "shortest_distances_of_other_pairs_Å": {"Ni–Ni": 3.74, "Au–Au": 3.74}, "lowest_mixture_of_other_formulas": [{"formula": "Cu3Au", "space_group": "Pm-3m", "share_of_atoms": 0.5, "formation_energy_eV_per_atom": -0.041, "structure_is_from": "the Materials Project"}, {"formula": "CuAu", "space_group": "P4/mmm", "share_of_atoms": 0.25, "formation_energy_eV_per_atom": -0.055, "structure_is_from": "the Materials Project"}, {"formula": "Ni", "share_of_atoms": 0.25}], "energy_above_that_mixture_meV_per_atom": 55}, "structure": {"cell": {"a": 3.736, "c": 7.28}, "sites": [["Ni", "2a", 0, 0, 0], ["Cu", "4d", 0, 0.5, 0.25], ["Au", "2b", 0, 0, 0.5]], "relaxed_in": "r²SCAN", "before_relaxation": {"source": "a calculated one from the Alexandria database", "space_group": "I4/mmm", "cell": {"a": 3.801, "c": 7.314}, "sites": [["Ni", "2a", 0, 0, 0], ["Cu", "4d", 0, 0.5, 0.25], ["Au", "2b", 0, 0, 0.5]]}}, "notes_on_the_results": {"notes": ["Another structure of this formula, one built by analogy with a form of PdCu₂Au, in space group Fm-3m, lies 44 meV per atom above the crystal.", "No lower state came from starting with parallel or opposed spins. The first, coarse run had moments, which died in the relaxation."]}, "run_times": {"relaxation_and_ground_state": ["The learned potential PET-OMat, first guess at the structure, which DFT may not use (4 atoms): 9 s on 4 vCPUs (AMD EPYC).", "Our DFT code, r²SCAN single point, 8 runs: from 5 s (4 atoms, 600 k-points, light settings) to 21 s (8 atoms, 300 k-points, spin-polarised, light settings) on 4 vCPUs (AMD EPYC), summing to 89 s.", "Our DFT code, r²SCAN relaxation, 2 runs (4 atoms, 800 k-points, spin-polarised, 4 steps): 13 to 14 s each on 4 vCPUs (AMD EPYC).", "Our DFT code, r²SCAN relaxation (4 atoms, 4,500 k-points, 6 steps): 10 s on 16 vCPUs (AMD EPYC).", "Our DFT code, r²SCAN single point with band energies (4 atoms, 864 k-points, bands at 336 k-points): 12 s on 4 vCPUs (AMD EPYC).", "Our DFT code, r²SCAN single point with density of states (4 atoms, 15×15×15 k-mesh): 18 s on 4 vCPUs (AMD EPYC).", "Our DFT code, r²SCAN+SOC single point with density of states (4 atoms, 15×15×15 k-mesh): 22 s on 16 vCPUs (AMD EPYC).", "Together these used 19 vCPU-minutes."]}}